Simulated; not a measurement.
{"series": "On ZnF₂(110), M(CH₃)₃ hands one CH₃ to one Zn atom, and leaves with one of the surface's halogen atoms", "what_changes": "the central atom M", "about": "These values are gathered from the members' own records, and the series may have further members that aren't given here. A pair of members is compared in the methods that have both. The methods disagree on it if two put it in opposite orders, each by more than any stated margin, and it's otherwise too close to tell if one is within that margin. Signs are counted likewise. A percentage is null where the mean size is within the margin. Agreement between methods doesn't show that they're right.", "quantities": [{"quantity": "the largest rise on the whole way from the reactants to the products, any desorption included, in eV", "methods_and_checks": ["A model of a step in thermal atomic layer etching. Materials and reagents are varied systematically, so this pair needn't be a known or workable etch. A star marks what is bound to the surface. Each gas is the one written molecule, though some would condense or form dimers, as those of Al and Ga do strongly. Plane-wave PAW DFT on slabs in the DFT code, with no zero-point terms. A learned potential proposed the structures, r²SCAN+rVV10 converged them, and any other method is a single point on those. This sort missed our check against the temperatures at which chlorosilanes begin to exchange Cl for F on fluoride powders, which tests only an order. Over 14 cases, the path's highest point over the free reagent in r²SCAN+rVV10 put 16 of 22 like pairs (73%) in the measured order, where the mark was 75% and chance gives 50%. No other reagent or sort of surface was tested. Si(CH₃)₄, which doesn't react, lay above SiCl₄ on 5 of the 5 fluorides that have both values, where the mark was 5 of 6. No single step's measured barrier was found. RPBE has no dispersion term, so can put a state that dispersion binds, as it does a large adsorbed molecule, far too high. The methods' agreement is therefore also counted without it. A search with twice the effort and another seed led DFT to a highest saddle or a product over 0.1 eV lower in 8 of 28 repeated cases (by up to 1.19 eV), and to another sort of outcome in 3. On bare oxides alone, it found a lower one in 4 of 7. "], "members": [{"member": "Al", "note": "F* + Al(CH₃)₃ → CH₃* + AlF(CH₃)₂. Al goes to a bridging F that isn't bonded to that Zn atom. In r²SCAN+rVV10 it is the leaving molecule's desorption (with any later settling of the surface), after the exchange, from the most strongly bound state that a separate search found, into which no path was calculated. Along the path alone it's 1.94 eV. No saddle was found on its path. Its own record lists a doubt.", "r²SCAN+rVV10": 2.28, "HSE06-D3(BJ)": 2.13, "rev-vdW-DF2": 1.86, "RPBE": 0.98, "ωB97M-V": 2.18}, {"member": "B", "note": "F* + B(CH₃)₃ → CH₃* + BF(CH₃)₂. B goes to a bridging F that isn't bonded to that Zn atom. In r²SCAN+rVV10 this path's own products lie 0.4 eV above the saddle.", "r²SCAN+rVV10": 1.5, "HSE06-D3(BJ)": 1.32, "rev-vdW-DF2": 1.06, "RPBE": 1.33, "ωB97M-V": 1.44}], "agreement": {"margin": 0.03, "all methods but RPBE": {"on_each_member's_sign": {"agree": 2, "disagree": 0}, "on_each_pair's_order": {"agree": 1, "disagree": 0}}, "all methods": {"on_each_member's_sign": {"agree": 2, "disagree": 0}, "on_each_pair's_order": {"agree": 0, "disagree": 1}}, "HSE06-D3(BJ) against r²SCAN+rVV10": {"on_each_member's_sign": {"agree": 2, "disagree": 0}, "on_each_pair's_order": {"agree": 1, "disagree": 0}, "mean_difference": -0.165, "mean_absolute_difference_as_percent_of_the_mean_size": 8.7, "mean_absolute_difference_in_changes_between_members_as_percent_of_their_mean_size": 3.8}, "rev-vdW-DF2 against r²SCAN+rVV10": {"on_each_member's_sign": {"agree": 2, "disagree": 0}, "on_each_pair's_order": {"agree": 1, "disagree": 0}, "mean_difference": -0.43, "mean_absolute_difference_as_percent_of_the_mean_size": 22.8, "mean_absolute_difference_in_changes_between_members_as_percent_of_their_mean_size": 2.6}, "ωB97M-V against r²SCAN+rVV10": {"on_each_member's_sign": {"agree": 2, "disagree": 0}, "on_each_pair's_order": {"agree": 1, "disagree": 0}, "mean_difference": -0.08, "mean_absolute_difference_as_percent_of_the_mean_size": 4.2, "mean_absolute_difference_in_changes_between_members_as_percent_of_their_mean_size": 5.1}, "RPBE against r²SCAN+rVV10": {"on_each_member's_sign": {"agree": 2, "disagree": 0}, "on_each_pair's_order": {"agree": 0, "disagree": 1}, "mean_difference": -0.735, "mean_absolute_difference_as_percent_of_the_mean_size": 38.9, "mean_absolute_difference_in_changes_between_members_as_percent_of_their_mean_size": 144.9}}}, {"quantity": "the adsorption energy, in eV", "methods_and_checks": ["A model of a step in thermal atomic layer etching. Materials and reagents are varied systematically, so this pair needn't be a known or workable etch. A star marks what is bound to the surface. Each gas is the one written molecule, though some would condense or form dimers, as those of Al and Ga do strongly. Plane-wave PAW DFT on slabs in the DFT code, with no zero-point terms. A learned potential proposed the structures, r²SCAN+rVV10 converged them, and any other method is a single point on those. This sort missed our check against the temperatures at which chlorosilanes begin to exchange Cl for F on fluoride powders, which tests only an order. Over 14 cases, the path's highest point over the free reagent in r²SCAN+rVV10 put 16 of 22 like pairs (73%) in the measured order, where the mark was 75% and chance gives 50%. No other reagent or sort of surface was tested. Si(CH₃)₄, which doesn't react, lay above SiCl₄ on 5 of the 5 fluorides that have both values, where the mark was 5 of 6. No single step's measured barrier was found. RPBE has no dispersion term, so can put a state that dispersion binds, as it does a large adsorbed molecule, far too high. The methods' agreement is therefore also counted without it. A search with twice the effort and another seed led DFT to a highest saddle or a product over 0.1 eV lower in 8 of 28 repeated cases (by up to 1.19 eV), and to another sort of outcome in 3. On bare oxides alone, it found a lower one in 4 of 7. "], "members": [{"member": "Al", "note": "F* + Al(CH₃)₃ → CH₃* + AlF(CH₃)₂. The gas is bound as an adduct, by its Al to the surface's F. Its own record lists a doubt.", "r²SCAN+rVV10": -1.81, "HSE06-D3(BJ)": -1.57, "rev-vdW-DF2": -1.38, "RPBE": -0.08, "ωB97M-V": -1.68}, {"member": "B", "note": "F* + B(CH₃)₃ → CH₃* + BF(CH₃)₂.", "r²SCAN+rVV10": -0.87, "HSE06-D3(BJ)": -0.7, "rev-vdW-DF2": -0.59, "RPBE": 0.44, "ωB97M-V": -0.79}], "agreement": {"margin": 0.03, "all methods but RPBE": {"on_each_member's_sign": {"agree": 2, "disagree": 0}, "on_each_pair's_order": {"agree": 1, "disagree": 0}}, "all methods": {"on_each_member's_sign": {"agree": 1, "disagree": 1}, "on_each_pair's_order": {"agree": 1, "disagree": 0}}, "HSE06-D3(BJ) against r²SCAN+rVV10": {"on_each_member's_sign": {"agree": 2, "disagree": 0}, "on_each_pair's_order": {"agree": 1, "disagree": 0}, "mean_difference": 0.205, "mean_absolute_difference_as_percent_of_the_mean_size": 15.3, "mean_absolute_difference_in_changes_between_members_as_percent_of_their_mean_size": 7.4}, "rev-vdW-DF2 against r²SCAN+rVV10": {"on_each_member's_sign": {"agree": 2, "disagree": 0}, "on_each_pair's_order": {"agree": 1, "disagree": 0}, "mean_difference": 0.355, "mean_absolute_difference_as_percent_of_the_mean_size": 26.5, "mean_absolute_difference_in_changes_between_members_as_percent_of_their_mean_size": 16.0}, "ωB97M-V against r²SCAN+rVV10": {"on_each_member's_sign": {"agree": 2, "disagree": 0}, "on_each_pair's_order": {"agree": 1, "disagree": 0}, "mean_difference": 0.105, "mean_absolute_difference_as_percent_of_the_mean_size": 7.8, "mean_absolute_difference_in_changes_between_members_as_percent_of_their_mean_size": 5.3}, "RPBE against r²SCAN+rVV10": {"on_each_member's_sign": {"agree": 1, "disagree": 1}, "on_each_pair's_order": {"agree": 1, "disagree": 0}, "mean_difference": 1.52, "mean_absolute_difference_as_percent_of_the_mean_size": 113.4, "mean_absolute_difference_in_changes_between_members_as_percent_of_their_mean_size": 44.7}}}, {"quantity": "the reaction energy, in eV", "methods_and_checks": ["A model of a step in thermal atomic layer etching. Materials and reagents are varied systematically, so this pair needn't be a known or workable etch. A star marks what is bound to the surface. Each gas is the one written molecule, though some would condense or form dimers, as those of Al and Ga do strongly. Plane-wave PAW DFT on slabs in the DFT code, with no zero-point terms. A learned potential proposed the structures, r²SCAN+rVV10 converged them, and any other method is a single point on those. This sort missed our check against the temperatures at which chlorosilanes begin to exchange Cl for F on fluoride powders, which tests only an order. Over 14 cases, the path's highest point over the free reagent in r²SCAN+rVV10 put 16 of 22 like pairs (73%) in the measured order, where the mark was 75% and chance gives 50%. No other reagent or sort of surface was tested. Si(CH₃)₄, which doesn't react, lay above SiCl₄ on 5 of the 5 fluorides that have both values, where the mark was 5 of 6. No single step's measured barrier was found. RPBE has no dispersion term, so can put a state that dispersion binds, as it does a large adsorbed molecule, far too high. The methods' agreement is therefore also counted without it. A search with twice the effort and another seed led DFT to a highest saddle or a product over 0.1 eV lower in 8 of 28 repeated cases (by up to 1.19 eV), and to another sort of outcome in 3. On bare oxides alone, it found a lower one in 4 of 7. "], "members": [{"member": "Al", "note": "F* + Al(CH₃)₃ → CH₃* + AlF(CH₃)₂. The surface after is in the lowest form that was found with the ligand on that atom, and not the path's own. In that form the metal atom has moved by 1.6 Å, and the value includes that. Its own record lists a doubt.", "r²SCAN+rVV10": 0.03, "rev-vdW-DF2": -0.37, "RPBE": -0.65, "HSE06-D3(BJ)": -0.12, "ωB97M-V": -0.01}, {"member": "B", "note": "F* + B(CH₃)₃ → CH₃* + BF(CH₃)₂. The surface after is in the lowest form that was found with the ligand on that atom, and not the path's own. In that form the metal atom has moved by 1.6 Å, and the value includes that.", "r²SCAN+rVV10": 0.55, "rev-vdW-DF2": 0.16, "RPBE": -0.16, "HSE06-D3(BJ)": 0.37, "ωB97M-V": 0.5}], "agreement": {"margin": 0.03, "all methods but RPBE": {"on_each_member's_sign": {"agree": 1, "disagree": 0, "too_close_to_tell": 1}, "on_each_pair's_order": {"agree": 1, "disagree": 0}}, "all methods": {"on_each_member's_sign": {"agree": 0, "disagree": 1, "too_close_to_tell": 1}, "on_each_pair's_order": {"agree": 1, "disagree": 0}}, "rev-vdW-DF2 against r²SCAN+rVV10": {"on_each_member's_sign": {"agree": 1, "disagree": 0, "too_close_to_tell": 1}, "on_each_pair's_order": {"agree": 1, "disagree": 0}, "mean_difference": -0.395, "mean_absolute_difference_as_percent_of_the_mean_size": 136.2, "mean_absolute_difference_in_changes_between_members_as_percent_of_their_mean_size": 1.9}, "HSE06-D3(BJ) against r²SCAN+rVV10": {"on_each_member's_sign": {"agree": 1, "disagree": 0, "too_close_to_tell": 1}, "on_each_pair's_order": {"agree": 1, "disagree": 0}, "mean_difference": -0.165, "mean_absolute_difference_as_percent_of_the_mean_size": 56.9, "mean_absolute_difference_in_changes_between_members_as_percent_of_their_mean_size": 5.8}, "ωB97M-V against r²SCAN+rVV10": {"on_each_member's_sign": {"agree": 1, "disagree": 0, "too_close_to_tell": 1}, "on_each_pair's_order": {"agree": 1, "disagree": 0}, "mean_difference": -0.045, "mean_absolute_difference_as_percent_of_the_mean_size": 15.5, "mean_absolute_difference_in_changes_between_members_as_percent_of_their_mean_size": 1.9}, "RPBE against r²SCAN+rVV10": {"on_each_member's_sign": {"agree": 0, "disagree": 1, "too_close_to_tell": 1}, "on_each_pair's_order": {"agree": 1, "disagree": 0}, "mean_difference": -0.695, "mean_absolute_difference_as_percent_of_the_mean_size": 239.7, "mean_absolute_difference_in_changes_between_members_as_percent_of_their_mean_size": 5.8}}}]}